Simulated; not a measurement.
{"material": "CoSn₂ on InAs(001)", "family": "metallic compounds on III–V and II–VI semiconductors", "design": {"semiconductor": "InAs", "face": "(001)", "contact": "CoSn2"}, "name": "CoSn₂ on InAs(001)", "semiconductor": "InAs", "semiconductor_face": "(001)", "contact": "CoSn2", "contact_structure": "relaxed from COD 1524261", "contact_space_group": "I4/mcm", "spin": "none, so any magnetic order is left out", "terminating_element": null, "segregated_element": null, "method": "Periodic cells of alternating semiconductor and contact, each with two interfaces and its own orientation of the contact, which takes the strain. The learned potential PET-MAD chose each cell's endings and arrangement. Our DFT code then relaxed all but the semiconductor's middle in r²SCAN (PAW, 480 eV). A barrier joins r²SCAN's Fermi level to the bulk's HSE06 band edges through the electrostatic potential in that middle, with spin–orbit coupling in the valence edge. It and the interface energy are means of the cell's two interfaces. The interface energy is against the bulk semiconductor and the strained contact, whose strain energy is the learned potential's, at the chemical potentials given, which are in the middle of any range that is left free, and against the pure element for any added atoms. That with no reservoir has each cell at the potentials that favour it least, of those that the two crystals allow. A relaxation has settled once its forces are under 0.12 eV/Å and the next step promises under 0.03 eV, or once they are under 0.35 eV/Å and two steps have gained under 0.03 eV.", "check_against_measurements": {"summary": "This method failed its comparison with measurements on such contacts. Against 47 published barriers of cleanly laid contacts on III–V crystals, nearly all pure metals and two on an antimony-covered face, it was 0.30 eV off (root mean square), and 0.19 eV too low on average. The difference between two contacts on one crystal was 0.22 eV off, which is worse than the 0.17 eV of predicting none, though the difference between two semiconductors under one metal did beat that. These compounds, the ordered alloys and interface energies are unchecked. So these values are this method's, and aren't known to be a real contact's.", "properties": {}}, "notes": ["arsenic's chemical potential is against its layers as r²SCAN relaxed them, which lie much further apart than in grey arsenic", "every interface is clean and at 0 K; the search lets the outer 3 to 4 Å of each crystal mix, which for a reactive metal can take up most or all of the contact, as that may be only 11 Å thick", "the search is short and can miss the lowest arrangement, and the barriers have no image lowering or band bending", "the k-mesh is shifted to leave out the zone's centre, so states at a band's very edge aren't sampled; a negative barrier means that the Fermi level lies in the band, and its size is rough", "VASP supplied the band edges' small steps from the k-mesh to the true extrema, and the spin–orbit shift"], "caution": "Some of these results are doubtful; see the notes after them.", "electron_barrier_eV": -0.35, "hole_barrier_eV": 0.6, "hse06_band_gap_eV": 0.25, "interface_energy_J_per_m2": 0.55, "interface_energy_with_no_reservoir_J_per_m2": 0.68, "values_are": "means over the cells", "cells_without_a_result": 0, "barrier_standard_error_eV": 0.08, "barrier_standard_error_is": "from these cells' scatter", "chemical_potentials_against_the_elements_eV": {"In": -0.39, "As": -0.39, "Co": 0.03, "Sn": 0.03}, "cells": [{"contact_face": "(001)", "contact_strains_percent": [-3.1, -3.2], "area_angstrom2": 37.3, "formula": "As16Co8In18Sn16", "electron_barrier_eV": -0.36, "hole_barrier_eV": 0.61, "interface_energy_J_per_m2": 0.63, "k_mesh": [4, 4, 1], "largest_force_eV_per_angstrom": 0.092, "relaxation_settled": true, "thickest_mixed_layer_angstrom": 0.0, "contact_atoms": 24, "contact_atoms_over_3.6_angstrom_from_the_semiconductors": 18, "structure_from_the_learned_potential": {"lattice_angstrom": [[4.319, 4.319, 0.0], [-4.319, 4.319, 0.0], [2.146, -2.144, 38.697]], "species": ["Co", "Co", "Sn", "Sn", "Sn", "Sn", "Co", "In", "In", "As", "As", "In", "In", "As", "As", "In", "In", "As", "As", "In", "In", "As", "As", "In", "In", "As", "As", "In", "In", "As", "As", "In", "In", "As", "As", "In", "In", "As", "As", "In", "In", "Co", "Sn", "Sn", "Sn", "Sn", "Co", "Co", "Sn", "Sn", "Sn", "Sn", "Co", "Co", "Sn", "Sn", "Sn", "Sn"], "cartesian_positions_angstrom": [[0.005, 6.474, -15.963], [0.0, 2.156, -15.832], [2.144, 2.806, -14.408], [2.179, 5.833, -14.405], [-3.703, 4.362, -14.327], [-0.613, 4.27, -14.329], [-0.002, 6.475, -13.342], [-1.566, 6.481, -11.361], [1.573, 6.462, -11.365], [-2.158, 4.312, -9.961], [2.157, 4.31, -9.936], [-0.008, 4.274, -8.391], [0.004, 0.034, -8.395], [0.001, 2.153, -6.852], [0.001, 6.474, -6.904], [-2.16, 2.16, -5.344], [2.16, 2.16, -5.344], [-2.16, 4.319, -3.818], [2.16, 4.319, -3.818], [4.319, 4.319, -2.29], [0.0, 4.319, -2.29], [0.0, 2.16, -0.764], [0.0, 6.478, -0.764], [-2.16, 2.16, 0.764], [2.16, 2.16, 0.764], [-2.16, 4.319, 2.29], [2.16, 4.319, 2.29], [4.319, 4.319, 3.818], [0.0, 4.319, 3.818], [0.0, 2.16, 5.344], [0.0, 6.478, 5.344], [2.158, 6.515, 6.862], [-2.16, 6.452, 6.862], [2.16, 4.323, 8.346], [-2.159, 4.324, 8.446], [0.06, 4.324, 9.906], [4.258, 4.337, 9.907], [-0.002, 6.489, 11.45], [-0.003, 2.17, 11.475], [-2.173, 2.764, 12.874], [-2.151, 5.891, 12.874], [-2.17, 4.328, 14.854], [-0.057, 0.625, 15.84], [0.033, 3.719, 15.847], [1.504, 6.473, 15.919], [-1.532, 6.509, 15.919], [2.149, 4.334, 17.347], [-2.168, 4.333, 17.477], [-1.446, 2.179, 18.706], [1.429, 2.17, 18.709], [-0.018, 5.051, 18.707], [-0.001, 7.94, 18.706], [-2.169, 4.333, 20.17], [2.15, 4.335, 20.038], [-1.456, 6.499, 21.507], [1.437, 6.485, 21.507], [-0.016, 0.737, 21.506], [-0.004, 3.613, 21.505]]}, "structure_relaxed_in_r2scan": {"lattice_angstrom": [[4.319, 4.319, 0.0], [-4.319, 4.319, 0.0], [2.152, -2.148, 38.872]], "species": ["Co", "Co", "Sn", "Sn", "Sn", "Sn", "Co", "In", "In", "As", "As", "In", "In", "As", "As", "In", "In", "As", "As", "In", "In", "As", "As", "In", "In", "As", "As", "In", "In", "As", "As", "In", "In", "As", "As", "In", "In", "As", "As", "In", "In", "Co", "Sn", "Sn", "Sn", "Sn", "Co", "Co", "Sn", "Sn", "Sn", "Sn", "Co", "Co", "Sn", "Sn", "Sn", "Sn"], "cartesian_positions_angstrom": [[-0.0, 6.476, -15.886], [-0.001, 2.158, -16.017], [2.08, 2.211, -14.381], [2.238, 6.416, -14.382], [-4.273, 4.428, -14.231], [-0.046, 4.201, -14.23], [-0.0, 6.475, -13.278], [-1.594, 6.474, -11.353], [1.595, 6.482, -11.354], [-2.16, 4.319, -9.914], [2.16, 4.319, -9.921], [0.004, 4.28, -8.382], [-0.004, 0.038, -8.381], [-0.0, 2.159, -6.838], [-0.0, 6.478, -6.885], [-2.16, 2.16, -5.344], [2.16, 2.16, -5.344], [-2.16, 4.319, -3.818], [2.16, 4.319, -3.818], [4.319, 4.319, -2.29], [0.0, 4.319, -2.29], [0.0, 2.16, -0.764], [0.0, 6.478, -0.764], [-2.16, 2.16, 0.764], [2.16, 2.16, 0.764], [-2.16, 4.319, 2.29], [2.16, 4.319, 2.29], [4.319, 4.319, 3.818], [0.0, 4.319, 3.818], [0.0, 2.16, 5.344], [0.0, 6.478, 5.344], [2.16, 6.51, 6.862], [-2.16, 6.45, 6.862], [2.159, 4.321, 8.33], [-2.161, 4.321, 8.424], [0.055, 4.326, 9.895], [4.261, 4.318, 9.897], [0.0, 6.481, 11.433], [-0.001, 2.163, 11.426], [-2.156, 2.733, 12.864], [-2.163, 5.916, 12.861], [-2.167, 4.327, 14.788], [-0.124, 0.086, 15.73], [0.107, 4.251, 15.736], [2.06, 6.409, 15.889], [-2.078, 6.566, 15.886], [2.152, 4.328, 17.52], [-2.167, 4.328, 17.392], [-1.453, 2.187, 18.817], [1.437, 2.149, 18.815], [-0.023, 5.041, 18.76], [0.007, 7.934, 18.757], [-2.168, 4.328, 20.146], [2.151, 4.328, 20.228], [-1.456, 6.502, 21.613], [1.439, 6.474, 21.614], [-0.027, 0.723, 21.556], [0.01, 3.615, 21.557]]}}, {"contact_face": "(110)", "contact_strains_percent": [6.0, -3.2], "area_angstrom2": 74.6, "formula": "As32Co18In34Sn44", "electron_barrier_eV": -0.49, "hole_barrier_eV": 0.74, "interface_energy_J_per_m2": 0.45, "k_mesh": [4, 4, 1], "largest_force_eV_per_angstrom": 0.038, "relaxation_settled": true, "thickest_mixed_layer_angstrom": 0.0, "contact_atoms": 62, "contact_atoms_over_3.6_angstrom_from_the_semiconductors": 51, "structure_from_the_learned_potential": {"lattice_angstrom": [[-8.638, 0.0, 0.0], [-4.319, -8.638, 0.0], [4.367, 1.43, 42.574]], "species": ["Sn", "Sn", "Sn", "Sn", "Sn", "Sn", "Sn", "Sn", "Sn", "Sn", "Sn", "In", "In", "As", "As", "As", "As", "In", "In", "In", "In", "As", "As", "As", "As", "In", "In", "In", "In", "As", "As", "As", "As", "In", "In", "In", "In", "As", "As", "As", "As", "In", "In", "In", "In", "As", "As", "As", "As", "In", "In", "In", "In", "As", "As", "As", "As", "In", "In", "In", "In", "As", "As", "As", "As", "In", "In", "In", "In", "As", "As", "As", "As", "In", "In", "In", "In", "Sn", "Sn", "Sn", "Sn", "Sn", "Sn", "Sn", "Sn", "Sn", "Co", "Co", "Co", "Co", "Co", "Co", "Sn", "Sn", "Sn", "Sn", "Sn", "Sn", "Sn", "Sn", "Sn", "Sn", "Sn", "Sn", "Co", "Co", "Co", "Co", "Co", "Co", "Sn", "Sn", "Sn", "Sn", "Sn", "Sn", "Sn", "Sn", "Sn", "Sn", "Sn", "Sn", "Co", "Co", "Co", "Co", "Co", "Co"], "cartesian_positions_angstrom": [[-4.375, -7.167, -15.446], [-4.376, -1.441, -15.444], [-8.698, -4.303, -15.379], [-5.892, -4.304, -14.023], [-2.845, -4.3, -14.019], [-7.239, -1.448, -13.953], [-7.24, -7.152, -13.951], [-1.594, -1.438, -13.951], [-10.232, -7.169, -13.948], [-5.766, -2.144, -11.472], [-5.762, -6.512, -11.467], [-2.818, -2.112, -11.378], [-11.453, -6.541, -11.37], [-6.454, -4.329, -10.006], [-2.213, -4.324, -10.002], [-6.486, -8.592, -9.91], [-6.485, -0.064, -9.91], [-8.672, -4.325, -8.48], [-4.318, -4.323, -8.355], [-8.651, -8.558, -8.36], [-0.013, -0.091, -8.359], [-4.317, -6.516, -6.891], [-8.638, -6.42, -6.877], [-8.637, -2.23, -6.876], [-4.317, -2.131, -6.892], [-6.478, -2.16, -5.344], [-2.16, -2.16, -5.344], [-6.478, -6.478, -5.344], [-10.797, -6.478, -5.344], [-6.478, 0.0, -3.818], [-2.16, 0.0, -3.818], [-6.478, -4.319, -3.818], [-2.16, -4.319, -3.818], [-4.319, -4.319, -2.29], [-8.638, -4.319, -2.29], [-8.638, 0.0, -2.29], [-4.319, 0.0, -2.29], [-4.319, -2.16, -0.764], [-8.638, -2.16, -0.764], [-4.319, -6.478, -0.764], [-8.638, -6.478, -0.764], [-10.797, -6.478, 0.764], [-6.478, -6.478, 0.764], [-6.478, -2.16, 0.764], [-2.16, -2.16, 0.764], [-2.16, -4.319, 2.29], [-6.478, -4.319, 2.29], [-6.478, 0.0, 2.29], [-2.16, 0.0, 2.29], [-4.319, 0.0, 3.818], [0.0, 0.0, 3.818], [-4.319, -4.319, 3.818], [-8.638, -4.319, 3.818], [-8.638, -6.478, 5.344], [-4.319, -6.478, 5.344], [-4.319, -2.16, 5.344], [-8.638, -2.16, 5.344], [-2.158, -2.176, 6.858], [-6.482, -2.177, 6.858], [-10.801, -6.451, 6.858], [-6.477, -6.451, 6.858], [-10.829, -8.633, 8.347], [-6.449, -8.633, 8.349], [-6.477, -4.314, 8.454], [-10.796, -4.314, 8.454], [-8.641, -8.628, 9.767], [-4.32, -8.628, 9.892], [-4.317, -4.318, 9.979], [-8.637, -4.301, 9.98], [-4.321, -2.066, 11.41], [-8.64, -6.555, 11.413], [-4.32, -6.51, 11.526], [-8.643, -2.11, 11.525], [-6.514, -7.02, 12.904], [-2.197, -1.595, 12.903], [-6.452, -1.603, 12.899], [-10.766, -7.014, 12.905], [-5.817, -2.926, 15.403], [-7.145, -5.681, 15.405], [-10.132, -5.674, 15.405], [-2.83, -2.924, 15.406], [-11.479, -8.618, 15.437], [-5.797, -8.621, 15.44], [-8.64, -8.617, 16.757], [-8.642, -2.857, 16.852], [-4.321, -5.74, 16.852], [-6.481, -1.423, 17.568], [-10.802, -7.166, 17.574], [-6.48, -7.167, 17.575], [-2.165, -1.424, 17.573], [-6.483, -4.295, 17.607], [-2.162, -4.295, 17.606], [-8.641, -5.757, 18.291], [-4.323, -2.843, 18.291], [-4.322, -8.618, 18.334], [-10.096, -8.62, 19.761], [-1.464, -2.862, 19.782], [-5.783, -5.742, 19.785], [-7.182, -2.862, 19.782], [-11.5, -5.742, 19.788], [-7.187, -8.62, 19.763], [-4.321, -2.862, 21.275], [-8.641, -5.747, 21.274], [-4.322, -8.621, 21.28], [-6.482, -4.301, 21.994], [-10.801, -7.185, 22.002], [-2.159, -1.425, 21.988], [-6.485, -1.426, 21.983], [-2.162, -4.302, 21.995], [-6.483, -7.183, 22.0], [-8.642, -2.869, 22.717], [-4.322, -5.746, 22.724], [-8.641, -8.626, 22.717], [-5.777, -2.868, 24.207], [-10.105, -5.754, 24.211], [-5.787, -8.623, 24.213], [-7.18, -5.755, 24.211], [-11.498, -8.622, 24.212], [-2.866, -2.868, 24.215], [-4.323, -5.749, 25.694], [-8.642, -8.63, 25.692], [-8.639, -2.871, 25.704], [-6.473, -7.19, 26.454], [-6.468, -1.409, 26.367], [-2.175, -4.328, 26.39], [-6.47, -4.33, 26.374], [-10.798, -7.184, 26.46], [-2.18, -1.413, 26.392]]}, "structure_relaxed_in_r2scan": {"lattice_angstrom": [[-8.638, 0.0, 0.0], [-4.319, -8.638, 0.0], [4.364, 1.406, 42.613]], "species": ["Sn", "Sn", "Sn", "Sn", "Sn", "Sn", "Sn", "Sn", "Sn", "Sn", "Sn", "In", "In", "As", "As", "As", "As", "In", "In", "In", "In", "As", "As", "As", "As", "In", "In", "In", "In", "As", "As", "As", "As", "In", "In", "In", "In", "As", "As", "As", "As", "In", "In", "In", "In", "As", "As", "As", "As", "In", "In", "In", "In", "As", "As", "As", "As", "In", "In", "In", "In", "As", "As", "As", "As", "In", "In", "In", "In", "As", "As", "As", "As", "In", "In", "In", "In", "Sn", "Sn", "Sn", "Sn", "Sn", "Sn", "Sn", "Sn", "Sn", "Co", "Co", "Co", "Co", "Co", "Co", "Sn", "Sn", "Sn", "Sn", "Sn", "Sn", "Sn", "Sn", "Sn", "Sn", "Sn", "Sn", "Co", "Co", "Co", "Co", "Co", "Co", "Sn", "Sn", "Sn", "Sn", "Sn", "Sn", "Sn", "Sn", "Sn", "Sn", "Sn", "Sn", "Co", "Co", "Co", "Co", "Co", "Co"], "cartesian_positions_angstrom": [[-4.372, -7.163, -15.601], [-4.373, -1.395, -15.537], [-8.685, -4.278, -15.392], [-5.895, -4.288, -14.008], [-2.817, -4.275, -14.006], [-7.22, -1.408, -13.943], [-7.244, -7.145, -13.936], [-1.556, -1.417, -13.942], [-10.212, -7.162, -13.938], [-5.759, -2.124, -11.465], [-5.766, -6.54, -11.45], [-2.824, -2.098, -11.413], [-11.465, -6.567, -11.399], [-6.436, -4.332, -9.999], [-2.214, -4.326, -10.018], [-6.496, -8.612, -9.879], [-6.493, -0.055, -9.878], [-8.673, -4.329, -8.511], [-4.302, -4.327, -8.378], [-8.66, -8.553, -8.355], [-0.02, -0.102, -8.357], [-4.317, -6.517, -6.879], [-8.642, -6.409, -6.86], [-8.64, -2.244, -6.862], [-4.318, -2.136, -6.879], [-6.478, -2.16, -5.344], [-2.16, -2.16, -5.344], [-6.478, -6.478, -5.344], [-10.797, -6.478, -5.344], [-6.478, 0.0, -3.818], [-2.16, 0.0, -3.818], [-6.478, -4.319, -3.818], [-2.16, -4.319, -3.818], [-4.319, -4.319, -2.29], [-8.638, -4.319, -2.29], [-8.638, 0.0, -2.29], [-4.319, 0.0, -2.29], [-4.319, -2.16, -0.764], [-8.638, -2.16, -0.764], [-4.319, -6.478, -0.764], [-8.638, -6.478, -0.764], [-10.797, -6.478, 0.764], [-6.478, -6.478, 0.764], [-6.478, -2.16, 0.764], [-2.16, -2.16, 0.764], [-2.16, -4.319, 2.29], [-6.478, -4.319, 2.29], [-6.478, 0.0, 2.29], [-2.16, 0.0, 2.29], [-4.319, 0.0, 3.818], [0.0, 0.0, 3.818], [-4.319, -4.319, 3.818], [-8.638, -4.319, 3.818], [-8.638, -6.478, 5.344], [-4.319, -6.478, 5.344], [-4.319, -2.16, 5.344], [-8.638, -2.16, 5.344], [-2.158, -2.178, 6.863], [-6.48, -2.18, 6.863], [-10.8, -6.454, 6.863], [-6.477, -6.453, 6.864], [-10.822, -8.636, 8.332], [-6.459, -8.635, 8.333], [-6.481, -4.316, 8.438], [-10.8, -4.315, 8.435], [-8.641, -8.633, 9.786], [-4.321, -8.635, 9.872], [-4.32, -4.309, 9.977], [-8.642, -4.315, 9.978], [-4.316, -2.067, 11.409], [-8.649, -6.559, 11.407], [-4.329, -6.518, 11.471], [-8.638, -2.108, 11.478], [-6.504, -6.985, 12.92], [-2.174, -1.629, 12.928], [-6.462, -1.632, 12.921], [-10.794, -6.98, 12.924], [-5.804, -2.935, 15.396], [-7.161, -5.672, 15.391], [-10.122, -5.678, 15.403], [-2.844, -2.923, 15.408], [-11.48, -8.615, 15.463], [-5.794, -8.614, 15.465], [-8.64, -8.625, 16.766], [-8.646, -2.859, 17.079], [-4.317, -5.73, 17.047], [-6.504, -1.439, 17.588], [-10.788, -7.156, 17.569], [-6.458, -7.157, 17.586], [-2.172, -1.442, 17.572], [-6.486, -4.298, 17.57], [-2.16, -4.298, 17.588], [-8.631, -5.794, 18.305], [-4.331, -2.811, 18.315], [-4.322, -8.609, 18.368], [-10.106, -8.621, 19.779], [-1.496, -2.866, 19.836], [-5.808, -5.74, 19.828], [-7.154, -2.862, 19.838], [-11.468, -5.741, 19.829], [-7.178, -8.615, 19.781], [-4.323, -2.857, 21.316], [-8.637, -5.747, 21.302], [-4.321, -8.623, 21.307], [-6.478, -4.31, 22.03], [-10.799, -7.181, 22.033], [-2.163, -1.419, 22.025], [-6.498, -1.418, 22.01], [-2.152, -4.305, 22.014], [-6.475, -7.182, 22.016], [-8.643, -2.859, 22.76], [-4.318, -5.75, 22.741], [-8.64, -8.622, 22.739], [-5.789, -2.862, 24.252], [-10.136, -5.753, 24.221], [-5.798, -8.618, 24.232], [-7.156, -5.755, 24.213], [-11.477, -8.62, 24.231], [-2.852, -2.859, 24.262], [-4.33, -5.74, 25.732], [-8.633, -8.648, 25.722], [-8.639, -2.862, 25.791], [-6.483, -7.176, 26.495], [-6.455, -1.377, 26.436], [-2.186, -4.377, 26.464], [-6.476, -4.359, 26.427], [-10.801, -7.192, 26.507], [-2.166, -1.384, 26.447]]}}, {"contact_face": "(301)", "contact_strains_percent": [4.9, -3.2], "area_angstrom2": 56.0, "formula": "As24Co13In26Sn29", "electron_barrier_eV": -0.2, "hole_barrier_eV": 0.45, "interface_energy_J_per_m2": 0.59, "rough_electron_barriers_at_the_semiconductors_upper_and_lower_faces_from_the_field_in_its_middle_eV": [-0.11, -0.3], "k_mesh": [6, 4, 1], "largest_force_eV_per_angstrom": 0.065, "relaxation_settled": true, "thickest_mixed_layer_angstrom": 0.8, "contact_atoms": 42, "contact_atoms_over_3.6_angstrom_from_the_semiconductors": 33, "structure_from_the_learned_potential": {"lattice_angstrom": [[4.319, 4.319, 0.0], [-8.638, 4.319, 0.0], [-2.278, 1.962, 41.075]], "species": ["Sn", "Sn", "Co", "Sn", "Sn", "Co", "Sn", "Sn", "Co", "Sn", "Sn", "In", "In", "Sn", "As", "As", "As", "In", "In", "In", "As", "As", "As", "In", "In", "In", "As", "As", "As", "In", "In", "In", "As", "As", "As", "In", "In", "In", "As", "As", "As", "In", "In", "In", "As", "As", "As", "In", "In", "In", "As", "As", "As", "In", "In", "In", "As", "As", "As", "In", "In", "In", "Sn", "Sn", "Co", "Sn", "Sn", "Co", "Sn", "Sn", "Co", "Sn", "Sn", "Co", "Sn", "Sn", "Co", "Sn", "Sn", "Co", "Sn", "Sn", "Co", "Sn", "Sn", "Co", "Sn", "Sn", "Co", "Sn", "Sn", "Co"], "cartesian_positions_angstrom": [[-4.214, 2.261, -16.466], [-1.359, 0.829, -16.392], [-5.873, 6.75, -15.94], [-3.288, 6.833, -15.351], [-1.761, 4.036, -15.107], [0.911, 4.369, -15.088], [-5.283, 4.546, -14.518], [0.702, 1.903, -14.297], [-1.061, 6.344, -14.21], [3.082, 3.693, -13.555], [-3.048, 1.965, -13.383], [-1.825, 6.379, -11.825], [1.566, 2.171, -11.346], [-1.409, 2.184, -11.094], [-6.51, 4.175, -10.126], [-2.145, 4.445, -9.929], [2.121, 4.314, -9.783], [-4.397, 4.332, -8.504], [-4.248, 8.541, -8.398], [-0.049, 4.391, -8.268], [-4.318, 6.417, -6.876], [0.008, 2.121, -6.904], [-0.005, 6.573, -6.856], [-2.16, 2.16, -5.344], [-2.16, 6.478, -5.344], [2.16, 2.16, -5.344], [-2.16, 4.319, -3.818], [-6.478, 4.319, -3.818], [2.16, 4.319, -3.818], [-4.319, 8.638, -2.29], [0.0, 4.319, -2.29], [-4.319, 4.319, -2.29], [0.0, 2.16, -0.764], [-4.319, 2.16, -0.764], [-4.319, 6.478, -0.764], [-2.16, 6.478, 0.764], [-6.478, 6.478, 0.764], [-2.16, 2.16, 0.764], [-6.478, 4.319, 2.29], [2.16, 4.319, 2.29], [-2.16, 4.319, 2.29], [0.0, 4.319, 3.818], [-4.319, 4.319, 3.818], [0.0, 0.0, 3.818], [-4.319, 2.16, 5.344], [-4.319, 6.478, 5.344], [0.0, 2.16, 5.344], [-6.479, 6.464, 6.871], [-2.162, 2.156, 6.853], [-2.159, 6.512, 6.873], [-2.071, 4.322, 8.36], [2.098, 4.318, 8.384], [-6.504, 4.332, 8.444], [-4.23, 4.302, 9.814], [-0.103, 0.07, 9.913], [0.008, 4.287, 10.01], [-4.324, 6.469, 11.316], [-4.196, 2.197, 11.449], [-0.127, 2.147, 11.613], [-2.136, 7.146, 12.683], [-6.463, 5.802, 12.761], [-2.254, 2.371, 13.28], [-2.402, 5.314, 14.854], [-4.993, 7.117, 15.071], [-2.304, 2.986, 15.714], [-6.753, 4.679, 15.76], [0.214, 3.052, 16.004], [-4.31, 4.94, 16.583], [-0.293, 6.589, 16.597], [2.486, 5.065, 16.855], [2.405, 2.47, 17.45], [-3.516, 6.98, 17.896], [-2.081, 4.15, 17.956], [0.541, 4.293, 18.445], [-5.411, 4.495, 18.855], [0.35, 1.592, 18.826], [-1.306, 6.188, 19.35], [2.79, 3.515, 19.825], [-2.98, 2.061, 19.808], [-3.172, 8.055, 20.303], [-0.515, 3.906, 20.816], [-3.372, 5.394, 20.822], [-0.743, 1.246, 21.282], [-5.229, 2.933, 21.756], [-6.722, 5.787, 21.759], [-2.566, 3.137, 22.27], [-4.25, 7.645, 22.764], [1.531, 4.779, 22.751], [-4.434, 4.994, 23.237], [-0.395, 2.338, 23.744], [-1.808, 5.217, 23.722], [2.307, 2.523, 24.131]]}, "structure_relaxed_in_r2scan": {"lattice_angstrom": [[4.319, 4.319, 0.0], [-8.638, 4.319, 0.0], [-2.334, 2.0, 41.156]], "species": ["Sn", "Sn", "Co", "Sn", "Sn", "Co", "Sn", "Sn", "Co", "Sn", "Sn", "In", "In", "Sn", "As", "As", "As", "In", "In", "In", "As", "As", "As", "In", "In", "In", "As", "As", "As", "In", "In", "In", "As", "As", "As", "In", "In", "In", "As", "As", "As", "In", "In", "In", "As", "As", "As", "In", "In", "In", "As", "As", "As", "In", "In", "In", "As", "As", "As", "In", "In", "In", "Sn", "Sn", "Co", "Sn", "Sn", "Co", "Sn", "Sn", "Co", "Sn", "Sn", "Co", "Sn", "Sn", "Co", "Sn", "Sn", "Co", "Sn", "Sn", "Co", "Sn", "Sn", "Co", "Sn", "Sn", "Co", "Sn", "Sn", "Co"], "cartesian_positions_angstrom": [[-4.164, 2.262, -16.47], [-1.358, 0.817, -16.443], [-5.846, 6.751, -15.955], [-3.276, 6.799, -15.389], [-1.714, 4.045, -15.064], [0.931, 4.395, -15.101], [-5.353, 4.531, -14.64], [0.705, 1.931, -14.28], [-1.053, 6.362, -14.208], [3.073, 3.726, -13.581], [-3.041, 1.995, -13.372], [-1.799, 6.384, -11.823], [1.538, 2.168, -11.358], [-1.418, 2.172, -11.066], [-6.515, 4.189, -10.102], [-2.146, 4.446, -9.912], [2.116, 4.29, -9.783], [-4.397, 4.335, -8.5], [-4.264, 8.53, -8.4], [-0.048, 4.393, -8.274], [-4.319, 6.415, -6.86], [0.002, 2.119, -6.895], [-0.006, 6.573, -6.846], [-2.16, 2.16, -5.344], [-2.16, 6.478, -5.344], [2.16, 2.16, -5.344], [-2.16, 4.319, -3.818], [-6.478, 4.319, -3.818], [2.16, 4.319, -3.818], [-4.319, 8.638, -2.29], [0.0, 4.319, -2.29], [-4.319, 4.319, -2.29], [0.0, 2.16, -0.764], [-4.319, 2.16, -0.764], [-4.319, 6.478, -0.764], [-2.16, 6.478, 0.764], [-6.478, 6.478, 0.764], [-2.16, 2.16, 0.764], [-6.478, 4.319, 2.29], [2.16, 4.319, 2.29], [-2.16, 4.319, 2.29], [0.0, 4.319, 3.818], [-4.319, 4.319, 3.818], [0.0, 0.0, 3.818], [-4.319, 2.16, 5.344], [-4.319, 6.478, 5.344], [0.0, 2.16, 5.344], [-6.476, 6.445, 6.876], [-2.161, 2.154, 6.855], [-2.16, 6.508, 6.876], [-2.066, 4.316, 8.35], [2.104, 4.309, 8.36], [-6.506, 4.318, 8.442], [-4.223, 4.288, 9.818], [-0.114, 0.048, 9.919], [0.021, 4.266, 9.996], [-4.342, 6.447, 11.309], [-4.191, 2.172, 11.422], [-0.1, 2.132, 11.594], [-2.13, 7.133, 12.638], [-6.454, 5.739, 12.779], [-2.242, 2.383, 13.261], [-2.381, 5.315, 14.821], [-4.961, 7.108, 15.061], [-2.284, 2.984, 15.691], [-6.72, 4.698, 15.725], [0.216, 2.985, 16.087], [-4.275, 4.961, 16.565], [-0.281, 6.631, 16.531], [2.458, 5.059, 16.85], [2.419, 2.488, 17.462], [-3.51, 6.969, 17.914], [-2.054, 4.182, 17.922], [0.554, 4.277, 18.483], [-5.392, 4.465, 18.832], [0.379, 1.606, 18.87], [-1.271, 6.162, 19.403], [2.8, 3.538, 19.829], [-2.973, 2.065, 19.812], [-3.18, 8.051, 20.315], [-0.551, 3.931, 20.834], [-3.383, 5.401, 20.837], [-0.73, 1.271, 21.31], [-5.242, 2.944, 21.797], [-6.712, 5.77, 21.787], [-2.591, 3.137, 22.303], [-4.256, 7.661, 22.811], [1.529, 4.804, 22.8], [-4.474, 5.046, 23.261], [-0.4, 2.383, 23.745], [-1.866, 5.252, 23.792], [2.264, 2.56, 24.143]]}}], "notes_on_the_results": {"notes": ["at electron barriers under 0.11 eV the Fermi level is inside r²SCAN's own conduction band, whose electrons may hold the barrier up", "the search could add or remove atoms at the chemical potentials given, as if from a reservoir, and the interface energy includes what that gained; had the two crystals been their only source, with pure elements left over, the same cells would give 0.68 J/m², or less if those elements reacted in turn"]}, "run_times": ["structure search with the learned potential PET-MAD, 3 runs (58 to 128 atoms): 453 to 578 s each on 16 vCPUs (AMD EPYC, Intel Xeon).", "r²SCAN relaxation in our DFT code, 3 runs (58 to 128 atoms): 75 to 330 s each on 16 vCPUs (Intel Xeon).", "r²SCAN single point in our DFT code (58 atoms): 201 s on 16 vCPUs (AMD EPYC).", "r²SCAN single point in our DFT code (128 atoms): 190 s on 60 vCPUs (Intel Xeon).", "r²SCAN single point in our DFT code (92 atoms): 235 s on 16 vCPUs (AMD EPYC)."]}